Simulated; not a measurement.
{"material": "Co₂B on diamond(001)", "family": "contacts to diamond", "design": {"semiconductor": "diamond", "face": "(001)", "contact": "Co2B", "termination": null}, "name": "Co₂B on diamond(001)", "semiconductor": "diamond", "semiconductor_face": "(001)", "contact": "Co2B", "contact_structure": "relaxed from COD 1511063", "contact_space_group": "I4/mcm", "spin": "parallel moments", "terminating_element": null, "segregated_element": null, "method": "Periodic cells of alternating semiconductor and contact, each with two interfaces and its own orientation of the contact, which takes the strain. The learned potential PET-MAD chose each cell's endings and arrangement. Our DFT code then relaxed all but the semiconductor's middle in r²SCAN (PAW, 480 eV). A barrier joins r²SCAN's Fermi level to the bulk's HSE06 band edges through the electrostatic potential in that middle, with spin–orbit coupling in the valence edge. It and the interface energy are means of the cell's two interfaces. The interface energy is against the bulk semiconductor and the strained contact, whose strain energy is the learned potential's, at the chemical potentials given, which are in the middle of any range that is left free, and against the pure element for any added atoms. That with no reservoir has each cell at the potentials that favour it least, of those that the two crystals allow. A relaxation has settled once its forces are under 0.12 eV/Å and the next step promises under 0.03 eV, or once they are under 0.35 eV/Å and two steps have gained under 0.03 eV.", "check_against_measurements": {"summary": "This method failed its comparison with measurements on such contacts. Against published hole barriers of 38 contacts on bare or terminated diamond, it was 0.62 eV off (root mean square), and 0.31 eV too high on average. The difference between two contacts or terminations was 0.66 eV off, which ties with the 0.67 eV of predicting none. Compounds and interface energies are unchecked. That comparison came before terminated faces were made to keep their order, and a rerun of most of those cases was no better. The calculated gap is 5.30 eV, against a measured 5.47 (as quoted by Baumann and Nemanich, Journal of Applied Physics 83, 2072, 1998). So these values are this method's, and aren't known to be a real contact's.", "properties": {}}, "notes": ["with one cell, the barrier is that of the arrangement found, and another search could give a different one", "every interface is clean and at 0 K; the search lets the outer 3 to 4 Å of each crystal mix, which for a reactive metal can take up most or all of the contact, as that may be only 11 Å thick", "the search is short and can miss the lowest arrangement, and the barriers have no image lowering or band bending", "the k-mesh is shifted to leave out the zone's centre, so states at a band's very edge aren't sampled; a negative barrier means that the Fermi level lies in the band, and its size is rough", "VASP supplied the band edges' small steps from the k-mesh to the true extrema, and the spin–orbit shift", "the learned potential has no spin; in r²SCAN the moments were set parallel and no other order was tried, though the real crystal may be antiferromagnetic or nonmagnetic"], "electron_barrier_eV": 4.39, "hole_barrier_eV": 0.91, "hse06_band_gap_eV": 5.3, "interface_energy_J_per_m2": 4.18, "interface_energy_with_no_reservoir_J_per_m2": 4.37, "values_are": "means over the cells", "cells_without_a_result": 0, "barrier_standard_error_eV": 0.14, "barrier_standard_error_is": "from the 0.14 eV by which such a contact's cells usually scatter", "chemical_potentials_against_the_elements_eV": {"C": 0.0, "Co": -0.15, "B": -0.3}, "cells": [{"contact_face": "(001)", "contact_strains_percent": [2.3, 2.3], "area_angstrom2": 25.4, "formula": "C80B12Co28", "electron_barrier_eV": 4.39, "hole_barrier_eV": 0.91, "interface_energy_J_per_m2": 4.18, "k_mesh": [6, 6, 1], "largest_force_eV_per_angstrom": 0.214, "relaxation_settled": true, "thickest_mixed_layer_angstrom": 0.0, "contact_atoms": 40, "contact_atoms_over_3.6_angstrom_from_the_semiconductors": 28, "structure_from_the_learned_potential": {"lattice_angstrom": [[5.035, 0.0, 0.0], [0.0, 5.035, 0.0], [0.008, -1.277, 32.219]], "species": ["B", "B", "Co", "Co", "Co", "Co", "B", "B", "Co", "Co", "Co", "Co", "C", "C", "C", "C", "C", "C", "C", "C", "C", "C", "C", "C", "C", "C", "C", "C", "C", "C", "C", "C", "C", "C", "C", "C", "C", "C", "C", "C", "C", "C", "C", "C", "C", "C", "C", "C", "C", "C", "C", "C", "C", "C", "C", "C", "C", "C", "C", "C", "C", "C", "C", "C", "C", "C", "C", "C", "C", "C", "C", "C", "C", "C", "C", "C", "C", "C", "C", "C", "C", "C", "C", "C", "C", "C", "C", "C", "C", "C", "C", "C", "Co", "Co", "Co", "Co", "B", "B", "Co", "Co", "Co", "Co", "B", "B", "Co", "Co", "Co", "Co", "B", "B", "Co", "Co", "Co", "Co", "B", "B", "Co", "Co", "Co", "Co"], "cartesian_positions_angstrom": [[-0.004, 0.022, -12.626], [2.512, 2.538, -12.625], [0.825, 1.731, -11.65], [3.345, 0.828, -11.652], [1.687, 4.249, -11.654], [4.202, 3.346, -11.653], [2.515, 2.538, -10.661], [-0.002, 0.019, -10.659], [1.188, 3.734, -9.43], [1.334, 1.217, -9.431], [3.852, 1.338, -9.432], [3.704, 3.855, -9.432], [1.248, 2.508, -7.981], [3.789, 2.561, -7.983], [1.268, 5.029, -7.987], [3.777, 0.042, -7.988], [2.519, 2.527, -7.134], [2.523, 0.011, -7.131], [0.005, 5.049, -7.133], [0.001, 2.524, -7.124], [2.522, 3.785, -6.224], [0.008, 3.787, -6.226], [2.515, 1.269, -6.223], [-0.002, 1.266, -6.221], [3.774, 1.256, -5.333], [3.782, 3.781, -5.337], [1.258, 1.265, -5.34], [1.263, 3.784, -5.341], [1.26, 2.525, -4.447], [3.782, 2.517, -4.443], [1.258, 0.01, -4.447], [3.772, 5.034, -4.446], [2.518, 2.518, -3.561], [2.518, 0.0, -3.561], [0.0, 2.518, -3.561], [0.0, 0.0, -3.561], [2.518, 3.777, -2.67], [2.518, 1.259, -2.67], [0.0, 3.777, -2.67], [0.0, 1.259, -2.67], [3.777, 1.259, -1.78], [3.777, 3.777, -1.78], [1.259, 1.259, -1.78], [1.259, 3.777, -1.78], [3.777, 2.518, -0.89], [3.777, 5.036, -0.89], [1.259, 2.518, -0.89], [1.259, 5.036, -0.89], [0.0, 0.0, 0.0], [0.0, 2.518, 0.0], [2.518, 0.0, 0.0], [2.518, 2.518, 0.0], [0.0, 1.259, 0.89], [0.0, 3.777, 0.89], [2.518, 1.259, 0.89], [2.518, 3.777, 0.89], [1.259, 3.777, 1.78], [1.259, 1.259, 1.78], [3.777, 3.777, 1.78], [3.777, 1.259, 1.78], [1.259, 0.0, 2.67], [1.259, 2.518, 2.67], [3.777, 0.0, 2.67], [3.777, 2.518, 2.67], [2.518, 2.518, 3.561], [2.518, 0.0, 3.561], [5.036, 2.518, 3.561], [5.036, 0.0, 3.561], [2.52, 3.772, 4.451], [2.522, 1.261, 4.451], [-0.0, 3.779, 4.451], [5.038, 1.257, 4.449], [3.777, 3.774, 5.34], [1.261, 1.263, 5.335], [1.26, 3.785, 5.34], [3.781, 1.258, 5.34], [1.259, 0.01, 6.233], [3.775, 5.031, 6.234], [3.783, 2.515, 6.232], [1.258, 2.523, 6.225], [5.036, 0.004, 7.114], [2.516, 0.005, 7.117], [2.519, 2.521, 7.112], [5.04, 2.524, 7.114], [2.517, 3.783, 8.024], [5.036, 3.783, 8.025], [5.033, 1.264, 8.024], [2.514, 1.262, 8.024], [1.252, 1.239, 8.875], [1.265, 3.758, 8.877], [3.771, 3.806, 8.876], [3.778, 1.288, 8.876], [1.329, 4.981, 10.323], [1.184, 2.462, 10.323], [3.701, 2.582, 10.322], [3.849, 0.065, 10.322], [5.035, 3.783, 11.547], [2.515, 1.264, 11.548], [4.205, 2.072, 12.539], [1.689, 2.976, 12.54], [3.349, 4.591, 12.541], [0.829, 0.458, 12.542], [2.518, 1.266, 13.512], [5.036, 3.782, 13.512], [0.826, 2.085, 14.55], [3.343, 2.961, 14.55], [4.214, 0.444, 14.551], [1.696, 4.601, 14.55], [5.038, 3.781, 15.543], [2.519, 1.264, 15.543], [3.341, 4.597, 16.553], [0.822, 0.446, 16.554], [1.702, 2.965, 16.553], [4.218, 2.078, 16.553], [2.52, 1.263, 17.562], [5.038, 3.78, 17.563], [0.828, 2.082, 18.556], [3.344, 2.959, 18.557], [4.216, 0.442, 18.557], [1.697, 4.6, 18.557]]}, "structure_relaxed_in_r2scan": {"lattice_angstrom": [[5.035, 0.0, 0.0], [0.0, 5.035, 0.0], [-0.001, -1.263, 32.518]], "species": ["B", "B", "Co", "Co", "Co", "Co", "B", "B", "Co", "Co", "Co", "Co", "C", "C", "C", "C", "C", "C", "C", "C", "C", "C", "C", "C", "C", "C", "C", "C", "C", "C", "C", "C", "C", "C", "C", "C", "C", "C", "C", "C", "C", "C", "C", "C", "C", "C", "C", "C", "C", "C", "C", "C", "C", "C", "C", "C", "C", "C", "C", "C", "C", "C", "C", "C", "C", "C", "C", "C", "C", "C", "C", "C", "C", "C", "C", "C", "C", "C", "C", "C", "C", "C", "C", "C", "C", "C", "C", "C", "C", "C", "C", "C", "Co", "Co", "Co", "Co", "B", "B", "Co", "Co", "Co", "Co", "B", "B", "Co", "Co", "Co", "Co", "B", "B", "Co", "Co", "Co", "Co", "B", "B", "Co", "Co", "Co", "Co"], "cartesian_positions_angstrom": [[0.003, 0.006, -12.685], [2.521, 2.524, -12.685], [0.825, 1.701, -11.66], [3.343, 0.829, -11.66], [1.699, 4.219, -11.66], [4.217, 3.346, -11.66], [2.521, 2.524, -10.684], [0.003, 0.006, -10.684], [1.004, 3.587, -9.493], [1.521, 1.069, -9.492], [4.039, 1.461, -9.493], [3.522, 3.979, -9.493], [1.272, 2.468, -7.995], [3.775, 2.58, -7.994], [1.257, 4.985, -7.993], [3.784, 0.063, -7.995], [2.523, 2.519, -7.146], [2.522, 0.002, -7.143], [0.001, 5.038, -7.148], [0.006, 2.519, -7.147], [2.519, 3.778, -6.234], [0.002, 3.778, -6.235], [2.518, 1.261, -6.232], [-0.001, 1.261, -6.232], [3.776, 1.256, -5.344], [3.779, 3.774, -5.348], [1.259, 1.268, -5.345], [1.261, 3.78, -5.347], [1.258, 2.523, -4.449], [3.776, 2.519, -4.45], [1.258, 0.003, -4.454], [3.777, 5.034, -4.451], [2.518, 2.518, -3.561], [2.518, 0.0, -3.561], [0.0, 2.518, -3.561], [0.0, 0.0, -3.561], [2.518, 3.777, -2.67], [2.518, 1.259, -2.67], [0.0, 3.777, -2.67], [0.0, 1.259, -2.67], [3.777, 1.259, -1.78], [3.777, 3.777, -1.78], [1.259, 1.259, -1.78], [1.259, 3.777, -1.78], [3.777, 2.518, -0.89], [3.777, 5.036, -0.89], [1.259, 2.518, -0.89], [1.259, 5.036, -0.89], [0.0, 0.0, 0.0], [0.0, 2.518, 0.0], [2.518, 0.0, 0.0], [2.518, 2.518, 0.0], [0.0, 1.259, 0.89], [0.0, 3.777, 0.89], [2.518, 1.259, 0.89], [2.518, 3.777, 0.89], [1.259, 3.777, 1.78], [1.259, 1.259, 1.78], [3.777, 3.777, 1.78], [3.777, 1.259, 1.78], [1.259, 0.0, 2.67], [1.259, 2.518, 2.67], [3.777, 0.0, 2.67], [3.777, 2.518, 2.67], [2.518, 2.518, 3.561], [2.518, 0.0, 3.561], [5.036, 2.518, 3.561], [5.036, 0.0, 3.561], [2.518, 3.776, 4.451], [2.519, 1.26, 4.451], [0.001, 3.777, 4.452], [5.037, 1.258, 4.451], [3.777, 3.779, 5.34], [1.26, 1.26, 5.341], [1.26, 3.778, 5.342], [3.778, 1.256, 5.34], [1.26, 0.003, 6.234], [3.777, 5.033, 6.234], [3.779, 2.515, 6.226], [1.261, 2.52, 6.235], [5.035, 0.002, 7.117], [2.519, -0.002, 7.116], [2.524, 2.521, 7.114], [5.034, 2.516, 7.114], [2.518, 3.777, 8.028], [5.038, 3.775, 8.026], [5.039, 1.261, 8.028], [2.518, 1.26, 8.026], [1.268, 1.204, 8.877], [1.252, 3.722, 8.877], [3.786, 3.834, 8.874], [3.771, 1.317, 8.874], [1.519, 4.84, 10.375], [1.001, 2.323, 10.375], [3.519, 2.716, 10.374], [4.037, 0.198, 10.373], [5.037, 3.778, 11.566], [2.519, 1.26, 11.566], [4.215, 2.083, 12.542], [1.698, 2.956, 12.542], [3.341, 4.601, 12.542], [0.823, 0.438, 12.542], [2.519, 1.26, 13.567], [5.037, 3.778, 13.567], [0.844, 2.094, 14.617], [3.362, 2.944, 14.617], [4.195, 0.427, 14.617], [1.677, 4.612, 14.617], [5.037, 3.778, 15.666], [2.519, 1.26, 15.666], [3.355, 4.615, 16.7], [0.837, 0.424, 16.7], [1.684, 2.941, 16.7], [4.202, 2.097, 16.7], [2.519, 1.26, 17.733], [5.037, 3.778, 17.733], [0.844, 2.094, 18.782], [3.362, 2.944, 18.782], [4.195, 0.426, 18.783], [1.677, 4.612, 18.783]]}}], "notes_on_the_results": {"notes": ["the search could add or remove atoms at the chemical potentials given, as if from a reservoir, and the interface energy includes what that gained; had the two crystals been their only source, with pure elements left over, the same cells would give 4.37 J/m², or less if those elements reacted in turn"]}, "run_times": ["structure search with the learned potential PET-MAD, 3 runs (120 to 260 atoms): 696 to 1,270 s each on 16 vCPUs (Intel Xeon).", "r²SCAN relaxation in our DFT code (120 atoms): 1,848 s on 16 vCPUs (Intel Xeon).", "r²SCAN single point in our DFT code (120 atoms): 2,004 s on 16 vCPUs (Intel Xeon)."]}